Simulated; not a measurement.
{"case": "C in place of N at the interface of HfN(111) on GaN(0001)", "method": "The results below are calculated by density functional theory, and not measured. Each follows the name of its functional. The learned potential PET-MAD relaxed 81 starting structures. From its lowest and displacements of the best, r²SCAN in our DFT code (PAW, 500 eV, Gaussian smearing of 0.1 eV) relaxed 10 to 0.02 eV/Å on a shifted 4×4 k-mesh, and gave the listed sites' values on 8×8. The slab has a dipole correction. Its two ends are held, at the distance that PET-MAD's relaxation or else the clean cell gave, unless r²SCAN's stress across it was over 0.3 GPa and so reset that. HSE06, also in our DFT code, ran on the whole cell at r²SCAN's structures. Its value is its difference from r²SCAN on 5×5, added to r²SCAN's. Taking that on 4×4 instead moves the energies and shifts that are given by up to 0.08 eV. For 4 of HSE06's sites our DFT code warned that a state with a gap or unpaired electrons might lie lower, which wasn't pursued. Band edges are the bulk crystal's in the same functional, placed in the cell by the potential at its atoms. For the lower density, only each region's lowest site, and any undistorted rival of a distorted one, were relaxed again by r²SCAN in a wider cell, with spin where they had it and values on 3×3. The meshes leave a change of under about 0.03 eV between the densities unresolved. A site has spin only where a moment is given. Nothing has spin–orbit coupling.", "check_against_measurements": "Too few measurements were found to check this method on compounds: r²SCAN missed 5 measured shifts of the barrier, all but one by hydrogen at an unknown density, by 0.06 eV (root mean square), against 0.14 eV for guessing no change. At contacts on Si and Ge the same method failed its checks of both segregation energies and shifts. No measurement tested a segregation or partition energy at a contact on a compound, which site is lowest, the barriers themselves, or any value in HSE06 or at the lower density.", "numerical_checks": "In 24 cases at contacts, r²SCAN single points in VASP came within 0.08 eV of our DFT code's for one segregation energy each and any shift, and a finer k-mesh moved those by up to 0.04 eV. A longer search found no lower site for that energy but for a form of Se in Si that only a dense sheet can take. A slab thinner by a fifth moved four dopants' energies at one contact by up to 0.07 eV from the semiconductor's interior and 0.13 eV from the metal's.", "limits": "This is one ordered interface at 0 K, with one dopant atom in each cell. It has no steps, dislocations, vacancies, clusters or second phases, which can dominate a real sample, and nothing tests whether so much of the dopant would dissolve.", "interface": "Calculated figures here are r²SCAN's, unless another method is named. HfN (rock salt, space group Fm-3m, with a = 4.53 Å before straining) is laid with its (111) face on GaN(0001), and its [−1 0 1] direction along the semiconductor's [1 1 −2 0]. The semiconductor has r²SCAN's own lattice, and the contact is strained to fit it, by −0.5% both along that direction and across it. That leaves it under a mean compression of 1.7 GPa, which a relaxed film lacks. That stress raises a dopant's energy inside the contact by about 0.05 eV for each 5 Å³ that it adds, and does the opposite for one that shrinks the crystal. This orientation was picked because it fits a small cell, and needn't be the one in which a real film grows. The GaN ends in a plane of 4 Ga. The next plane has 4 N, and the one over it 4 Hf. The bonds from the semiconductor to the contact, up to 1.2 times the sum of the covalent radii, are 4 Ga–N of 1.93 Å. The slab has 24 Å of the semiconductor under 16 Å of the contact. The contact's far face is held on the strained crystal's sites, and is bare. Hydrogen closes 3 of the 4 bonds of the semiconductor's far face, and lone pairs fill the rest. A thick or doped crystal would screen the semiconductor's polarisation, but this slab doesn't, so an electron's energy falls by 0.031 eV for each Å of depth. The learned potential PET-MAD searched over where the contact begins and how the two lie, and r²SCAN relaxed 3 of its lowest structures. The lowest of those was taken, with chemical potentials in the middle of their range. Short anneals with that potential then found no lower arrangement of the same atoms. The search may have missed a lower structure, and kept only abrupt ones, so any mixing or further reaction of the two crystals is left out. The structure wasn't compared with a measured one.", "definitions": "The segregation energy is that of the cell with C on the lowest site found at the interface, less that with it on the lowest found in one side's interior, both in place of N. It is negative where the dopant prefers the interface, which reaches from about 4.4 Å under the boundary to 4.0 Å over it. The boundary is the height at which GaN, below, meets HfN. The energies in sites count from that lowest site at the interface. Every cell is neutral and has one dopant, so in an interior too the dopants form a sheet. Its carriers can pass to the other side, 1 to 2 nm away, so that reference isn't a bulk crystal's at a set Fermi level. The shift is the doped cell's barrier for electrons less the clean cell's, from the electrostatic potential at the deep atoms of each side, so that it includes any band bending in the first 1 to 2 nm. The barrier for holes changes by as much the other way. A barrier lies between the Fermi level and a band edge of bulk GaN, and is negative where the Fermi level is in that band. It wasn't tried in place of Ga or Hf or as an interstitial, where it may lie lower.", "warnings": ["Inside GaN the dopant trades some charge with HfN, which lowers that reference by an amount that depends on its depth and density.", "Some of these results are doubtful; see the notes after them."], "dopant_density_in_1e14_per_cm2": 2.85, "segregation_energy_eV": {"from the interior of GaN": {"r2SCAN": -1.9, "HSE06": -2.28}, "from the interior of HfN": {"r2SCAN": 0.33, "HSE06": 0.32}}, "electron_barrier_shift_eV": {"r2SCAN": 0.07, "HSE06": 0.12}, "lowest_site_at_the_interface": {"relaxed_in": "r2SCAN", "place": "the third atomic layer of HfN", "sort": "in place of N", "height_over_the_boundary_A": 3.4, "neighbours": "6 Hf at 2.26 to 2.29 Å", "replaces_atom": 86}, "partition_energy_eV": {"inside HfN less inside GaN": {"r2SCAN": -2.24, "HSE06": -2.6}}, "barriers_eV": {"r2SCAN": {"clean": {"for electrons": 0.44, "for holes": 1.91}, "doped": {"for electrons": 0.51, "for holes": 1.84}}, "HSE06": {"clean": {"for electrons": 0.72, "for holes": 2.48}, "doped": {"for electrons": 0.84, "for holes": 2.36}}}, "at_a_lower_density_in_r2SCAN": {"dopant_density_in_1e14_per_cm2": 0.71, "segregation_energy_eV": {"from the interior of GaN": -1.17, "from the interior of HfN": 0.24}, "electron_barrier_shift_eV": 0.01, "neighbours_at_the_interface": "6 Hf at 2.25 Å"}, "sites": [{"relaxed_in": "r2SCAN", "place": "the interior of GaN", "sort": "in place of N", "height_over_the_boundary_A": -12.0, "neighbours": "4 Ga at 1.94 to 1.95 Å", "replaces_atom": 39, "counts_as_the_interface": false, "energy_eV": {"r2SCAN": 1.9, "HSE06": 2.28}, "raises_the_upper_ends_levels_against_the_lowers_by_eV": {"r2SCAN": -2.17}}, {"relaxed_in": "r2SCAN", "place": "the sixth atomic layer of GaN", "sort": "in place of N", "height_over_the_boundary_A": -6.8, "neighbours": "4 Ga at 1.93 to 1.95 Å", "replaces_atom": 61, "counts_as_the_interface": false, "energy_eV": {"r2SCAN": 1.74}, "raises_the_upper_ends_levels_against_the_lowers_by_eV": {"r2SCAN": -1.94}}, {"relaxed_in": "r2SCAN", "place": "the fourth atomic layer of GaN", "sort": "in place of N", "height_over_the_boundary_A": -4.2, "neighbours": "4 Ga at 1.91 to 1.96 Å", "replaces_atom": 63, "counts_as_the_interface": true, "energy_eV": {"r2SCAN": 1.55, "HSE06": 1.77}, "electron_barrier_shift_eV": {"r2SCAN": 1.77, "HSE06": 2.27}}, {"relaxed_in": "r2SCAN", "place": "the second atomic layer of GaN", "sort": "in place of N", "height_over_the_boundary_A": -1.6, "neighbours": "4 Ga at 1.90 to 1.96 Å", "replaces_atom": 64, "counts_as_the_interface": true, "energy_eV": {"r2SCAN": 1.11}, "electron_barrier_shift_eV": {"r2SCAN": 1.19}}, {"relaxed_in": "r2SCAN", "place": "the third atomic layer of HfN", "sort": "in place of N", "height_over_the_boundary_A": 3.4, "neighbours": "6 Hf at 2.26 to 2.29 Å", "replaces_atom": 86, "counts_as_the_interface": true, "energy_eV": {"r2SCAN": 0.0, "HSE06": 0.0}, "electron_barrier_shift_eV": {"r2SCAN": 0.07, "HSE06": 0.12}}, {"relaxed_in": "r2SCAN", "place": "the interior of HfN", "sort": "in place of N", "height_over_the_boundary_A": 8.6, "neighbours": "6 Hf at 2.23 to 2.24 Å", "replaces_atom": 105, "counts_as_the_interface": false, "energy_eV": {"r2SCAN": -0.33, "HSE06": -0.32}}], "change_in_an_electrons_potential_energy": {"about": "In r²SCAN, with the dopant on that lowest site: the median over the other atoms in slices of 4 Å, against the deep atoms of GaN.", "height_over_the_boundary_A": [-25, -22, -18, -14, -10, -6, -2, 2, 6, 10, 14, 17], "eV": [-0.02, -0.01, 0.0, 0.01, 0.02, 0.03, 0.05, 0.13, -0.02, -0.06, -0.07, -0.07]}, "structures": {"about": "Cartesian positions in Å, both relaxed in r²SCAN. The doped one has the lowest site at the interface, and began from PET-MAD's relaxed structure. Atoms count from 1.", "cell": [[6.3657, 0.0, 0.0], [-3.1829, 5.5129, 0.0], [0.0, 0.0, 55.61]], "boundary_z": 32.42, "held_atoms": [1, 2, 9, 10, 17, 18, 25, 26, 33, 34, 35, 110, 111, 118, 119, 126, 127, 134, 135], "clean": ["Ga 3.108 5.467 8.100", "N 1.583 4.586 7.464", "Ga 3.172 5.505 13.302", "N 3.180 5.509 10.058", "Ga 1.582 4.587 10.696", "N 1.582 4.587 12.649", "N 3.173 5.506 15.248", "Ga 1.582 4.588 15.897", "Ga 4.766 2.748 8.144", "N 3.172 1.829 7.519", "Ga 4.765 2.750 13.305", "N 4.765 2.749 10.062", "Ga 3.165 1.825 10.714", "N 3.174 1.831 12.657", "N 4.765 2.750 15.250", "Ga 3.173 1.831 15.896", "Ga 0.058 5.467 8.100", "N -1.600 4.588 7.519", "Ga -0.007 5.505 13.302", "N -0.015 5.509 10.058", "Ga -1.600 4.597 10.714", "N -1.601 4.586 12.657", "N -0.009 5.506 15.248", "Ga -1.601 4.588 15.896", "Ga 1.583 2.825 8.100", "N -0.007 1.829 7.519", "Ga 1.582 2.752 13.302", "N 1.583 2.742 10.058", "Ga 0.000 1.825 10.714", "N -0.010 1.831 12.657", "N 1.582 2.750 15.248", "Ga -0.009 1.831 15.896", "H 3.190 1.838 6.500", "H -1.600 4.568 6.500", "H -0.024 1.838 6.500", "Ga 3.173 5.507 18.490", "N 1.582 4.588 17.842", "Ga 3.172 5.508 23.676", "N 3.173 5.508 20.436", "Ga 1.581 4.589 21.083", "N 1.581 4.589 23.029", "Ga 4.764 2.751 18.489", "N 3.173 1.832 17.842", "Ga 4.764 2.752 23.676", "N 4.764 2.751 20.435", "Ga 3.173 1.832 21.083", "N 3.172 1.833 23.029", "Ga -0.010 5.507 18.490", "N -1.601 4.588 17.842", "Ga -0.011 5.508 23.676", "N -0.010 5.508 20.436", "Ga -1.602 4.589 21.083", "N -1.602 4.589 23.029", "Ga 1.582 2.751 18.490", "N -0.010 1.832 17.842", "Ga 1.581 2.752 23.676", "N 1.581 2.751 20.436", "Ga -0.010 1.832 21.083", "N -0.011 1.833 23.029", "Ga 3.171 5.510 28.863", "N 3.172 5.509 25.622", "Ga 1.580 4.590 26.270", "N 1.580 4.591 28.215", "N 3.171 5.510 30.808", "Ga 1.579 4.591 31.453", "Ga 4.763 2.753 28.863", "N 4.763 2.752 25.622", "Ga 3.172 1.834 26.270", "N 3.171 1.834 28.215", "N 4.762 2.754 30.808", "Ga 3.171 1.835 31.453", "Ga -0.012 5.510 28.863", "N -0.011 5.509 25.622", "Ga -1.602 4.590 26.270", "N -1.603 4.591 28.215", "N -0.012 5.510 30.808", "Ga -1.604 4.591 31.453", "Ga 1.580 2.753 28.863", "N 1.580 2.752 25.622", "Ga -0.011 1.834 26.270", "N -0.012 1.834 28.215", "N 1.579 2.754 30.808", "Ga -0.012 1.835 31.453", "N 1.575 4.594 33.386", "Hf 1.569 0.922 34.443", "N 3.166 0.000 35.801", "Hf -0.018 1.839 37.149", "N 1.575 0.919 38.447", "N 3.166 1.838 33.386", "Hf -0.022 3.679 34.444", "N 1.575 2.757 35.801", "Hf -1.609 4.595 37.149", "N -0.016 3.675 38.447", "N -1.608 4.594 33.386", "Hf 4.752 0.922 34.443", "N 6.349 0.000 35.801", "Hf 3.165 1.839 37.149", "N 4.758 0.919 38.447", "N -0.016 1.838 33.386", "Hf 3.160 3.679 34.444", "N 4.758 2.757 35.801", "Hf 1.574 4.595 37.149", "N 3.166 3.676 38.447", "Hf 4.758 2.757 39.747", "N -0.017 1.838 41.056", "Hf 3.167 3.675 42.375", "N 4.759 2.757 43.712", "Hf 1.580 4.592 45.010", "N 3.164 3.678 46.249", "Hf 3.164 0.003 47.798", "N 1.572 4.597 49.110", "Hf 6.349 0.000 39.747", "N -1.608 4.595 41.056", "Hf 4.759 0.919 42.376", "N 6.350 0.000 43.712", "Hf 3.172 1.835 45.010", "N 4.755 0.921 46.249", "Hf 1.572 2.759 47.798", "N 3.163 1.841 49.110", "Hf 1.575 2.757 39.747", "N 3.166 1.838 41.056", "Hf -0.016 3.675 42.376", "N 1.576 2.757 43.712", "Hf -1.603 4.592 45.010", "N -0.019 3.678 46.249", "Hf 6.347 0.003 47.798", "N -1.611 4.597 49.110", "Hf 3.166 0.000 39.747", "N 1.575 4.595 41.056", "Hf 1.576 0.919 42.376", "N 3.167 0.000 43.712", "Hf -0.011 1.835 45.010", "N 1.572 0.921 46.249", "Hf 4.755 2.759 47.798", "N -0.019 1.841 49.110"], "doped": ["Ga 3.108 5.467 8.067", "N 1.583 4.586 7.431", "Ga 3.168 5.496 13.274", "N 3.179 5.505 10.026", "Ga 1.581 4.582 10.666", "N 1.579 4.579 12.620", "N 3.168 5.494 15.222", "Ga 1.577 4.575 15.871", "Ga 4.766 2.748 8.111", "N 3.172 1.829 7.485", "Ga 4.762 2.741 13.277", "N 4.764 2.745 10.030", "Ga 3.163 1.821 10.683", "N 3.171 1.823 12.628", "N 4.760 2.738 15.224", "Ga 3.168 1.818 15.871", "Ga 0.058 5.467 8.067", "N -1.600 4.588 7.486", "Ga -0.011 5.496 13.274", "N -0.017 5.505 10.026", "Ga -1.602 4.592 10.683", "N -1.604 4.578 12.628", "N -0.015 5.494 15.222", "Ga -1.606 4.575 15.871", "Ga 1.583 2.825 8.067", "N -0.007 1.829 7.485", "Ga 1.579 2.743 13.274", "N 1.581 2.738 10.026", "Ga -0.002 1.821 10.684", "N -0.013 1.823 12.628", "N 1.577 2.738 15.222", "Ga -0.014 1.818 15.871", "H 3.190 1.838 6.467", "H -1.600 4.568 6.467", "H -0.024 1.838 6.467", "Ga 3.167 5.490 18.466", "N 1.576 4.572 17.818", "Ga 3.167 5.485 23.655", "N 3.167 5.488 20.413", "Ga 1.576 4.569 21.060", "N 1.575 4.566 23.007", "Ga 4.759 2.734 18.466", "N 3.167 1.815 17.818", "Ga 4.759 2.729 23.655", "N 4.759 2.731 20.412", "Ga 3.167 1.812 21.061", "N 3.167 1.810 23.007", "Ga -0.016 5.490 18.466", "N -1.607 4.572 17.818", "Ga -0.016 5.485 23.655", "N -0.016 5.488 20.412", "Ga -1.607 4.568 21.060", "N -1.608 4.566 23.007", "Ga 1.576 2.734 18.466", "N -0.015 1.815 17.818", "Ga 1.576 2.729 23.655", "N 1.576 2.731 20.413", "Ga -0.016 1.812 21.061", "N -0.016 1.810 23.007", "Ga 3.166 5.486 28.842", "N 3.166 5.484 25.601", "Ga 1.575 4.565 26.249", "N 1.575 4.566 28.195", "N 3.167 5.489 30.786", "Ga 1.577 4.567 31.430", "Ga 4.758 2.729 28.842", "N 4.758 2.728 25.601", "Ga 3.166 1.809 26.249", "N 3.166 1.810 28.195", "N 4.759 2.731 30.786", "Ga 3.167 1.815 31.430", "Ga -0.016 5.485 28.844", "N -0.016 5.484 25.601", "Ga -1.608 4.565 26.249", "N -1.608 4.567 28.195", "N -0.017 5.487 30.791", "Ga -1.610 4.567 31.430", "Ga 1.574 2.729 28.842", "N 1.575 2.728 25.601", "Ga -0.016 1.809 26.248", "N -0.017 1.810 28.193", "N 1.574 2.731 30.786", "Ga -0.016 1.812 31.440", "N 1.585 4.572 33.364", "Hf 1.577 0.900 34.425", "C 3.165 -0.014 35.807", "Hf -0.018 1.826 37.151", "N 1.570 0.910 38.444", "N 3.166 1.835 33.365", "Hf -0.023 3.672 34.424", "N 1.575 2.742 35.805", "Hf -1.600 4.587 37.136", "N -0.018 3.661 38.445", "N -1.620 4.571 33.365", "Hf 4.742 0.899 34.424", "N 6.349 -0.014 35.805", "Hf 3.165 1.814 37.136", "N 4.758 0.910 38.446", "N -0.017 1.822 33.367", "Hf 3.159 3.661 34.409", "N 4.757 2.742 35.807", "Hf 1.565 4.586 37.136", "N 3.164 3.664 38.458", "Hf 4.760 2.745 39.751", "N -0.016 1.827 41.061", "Hf 3.169 3.667 42.375", "N 4.758 2.749 43.713", "Hf 1.580 4.585 45.011", "N 3.164 3.672 46.248", "Hf 3.164 0.003 47.798", "N 1.572 4.597 49.110", "Hf 6.348 -0.006 39.753", "N -1.607 4.585 41.059", "Hf 4.759 0.913 42.374", "N 6.349 -0.009 43.714", "Hf 3.171 1.829 45.011", "N 4.756 0.915 46.248", "Hf 1.572 2.759 47.798", "N 3.163 1.841 49.110", "Hf 1.570 2.744 39.754", "N 3.167 1.827 41.059", "Hf -0.018 3.665 42.374", "N 1.577 2.751 43.714", "Hf -1.603 4.586 45.010", "N -0.018 3.671 46.248", "Hf 6.347 0.003 47.798", "N -1.611 4.597 49.110", "Hf 3.164 -0.011 39.745", "N 1.575 4.584 41.059", "Hf 1.574 0.910 42.376", "N 3.169 -0.008 43.712", "Hf -0.012 1.829 45.010", "N 1.573 0.915 46.247", "Hf 4.755 2.759 47.798", "N -0.019 1.841 49.110"]}, "notes_on_the_results": {"warnings": ["The built-in field brings a band edge of GaN to r²SCAN's Fermi level deep in the doped slab, where carriers limit the shift.", "The clean cell has a built-in field, so its band edges are followed to the boundary, and in r²SCAN its barriers change by 0.03 eV for each Å by which that is placed differently.", "In r²SCAN a site about halfway to the interior of GaN differs from the like site there by −0.16 eV, so that reference depends on its depth or its neighbours.", "In r²SCAN the segregation energy from GaN changes by +0.73 eV at the lower density, so the main value isn't a lone dopant's.", "In r²SCAN C lies lower inside HfN than on any site that was found at the interface."]}, "run_times": ["r²SCAN relaxation in our DFT code, 11 runs (135 atoms): 304 to 792 s each on 16 vCPUs (AMD EPYC).", "search of the dopant's sites with the learned potential PET-MAD (135 atoms): 224 s on 16 vCPUs (AMD EPYC).", "r²SCAN single point in our DFT code, 20 runs (135 atoms): 183 to 816 s each on 16 vCPUs (AMD EPYC, Intel Xeon).", "run in our DFT code that needed a larger machine (135 atoms): 501 s on 16 vCPUs (AMD EPYC).", "r²SCAN relaxation in our DFT code (135 atoms): 590 s on 32 vCPUs (AMD EPYC).", "run in our DFT code that needed a larger machine (135 atoms): 880 s on 32 vCPUs (AMD EPYC).", "r²SCAN single point in our DFT code, 5 runs (135 to 540 atoms): 342 to 1,468 s each on 60 vCPUs (AMD EPYC, Intel Xeon).", "HSE06 single point in our DFT code, 5 runs (135 atoms): 648 to 1,433 s each on 60 vCPUs (Intel Xeon).", "HSE06 single point in our DFT code, 5 runs (135 atoms): 551 to 885 s each on 32 vCPUs (AMD EPYC).", "r²SCAN relaxation in our DFT code, 4 runs (540 atoms): 317 to 1,480 s each on 60 vCPUs (AMD EPYC, Intel Xeon).", "r²SCAN band edges of a bulk crystal in our DFT code, 2 runs (4 atoms): 7 to 9 s each on 16 vCPUs (AMD EPYC).", "HSE06 band edges of a bulk crystal in our DFT code (4 atoms): 11 s on 16 vCPUs (AMD EPYC)."]}